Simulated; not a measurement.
{"formula": "K2NaTiF6", "space_group": "Immm", "property": "band gap", "method": {"name": "HSE06, without phonons or spin–orbit coupling", "program": "dft", "known_error": "In our tests on 44 magnetic insulators of 3d metals, HSE06 missed the measured gap, mostly an edge of absorption, by 0.7 eV on average, and was usually too wide."}, "notes": ["The least direct gap is taken within one spin.", "Excitations within a partly filled d shell can absorb light far below this gap.", "Coordinates of k are in the reciprocal axes of the conventional cell.", "The remaining notes are on the crystal's structure and ground state.", "r²SCAN+U can choose the wrong magnetic order, or give one to a crystal that really has none.", "A U can give moments to a compound with one d electron that really has none, as it does the metal SrVO₃, and VO₂, whose ions really pair.", "With a U, an order of the d orbitals can distort a crystal far more than it really does."], "caution": "The crystal's structure or ground state is in some doubt; see the notes after the results.", "structure": {"cell": {"a": 5.831, "b": 5.955, "c": 8.418}, "sites": [["K", "4i", 0, 0, 0.25], ["Na", "2b", 0, 0.5, 0.5], ["Ti", "2d", 0.5, 0, 0.5], ["F", "4j", 0.5, 0, 0.2629], ["F", "8n", 0.2322, 0.2623, 0]], "relaxed_in": "r²SCAN+U (U = 1.4 eV on Ti)", "starting_structure": "a calculated one from the Materials Project"}, "values": {"band_gap_eV": 3.23, "gap_type": "indirect, but nearly direct", "valence_top_at": "zone-boundary point k = (0, 0, 1)", "conduction_bottom_at": "Γ", "least_direct_gap_eV": 3.26, "least_direct_gap_at": "zone-boundary point k = (0, 0, 1)", "sizes_of_the_largest_moments_within_atomic_spheres_μB": {"Ti": 0.72}}, "ground_state": {"method": "r²SCAN+U", "program": "dft", "energy_above_hull_meV_per_atom": 0, "band_gap_eV": 1.96, "magnetic_order": "ferromagnetic", "kind_of_order_is_decided_in_this_method": false}, "notes_on_the_results": {"notes": ["Both edges belong to the majority spin.", "The remaining notes are on the crystal's structure and ground state.", "The crystal's relaxation began in space group Fm-3m with 10 atoms in the primitive cell, and didn't keep that symmetry.", "The magnetic order is undecided, since the lowest states are too close to rank with confidence.", "The gap depends on the order: in r²SCAN+U and on the same k-points, another state, with opposed spins and no net moment, has a gap that is 0.06 eV wider."]}, "run_times": {"this_property": ["HSE06 single point with band energies (10 atoms, 48 k-points, bands at 3 k-points, spin-polarised): 16 s on 16 vCPUs (AMD EPYC)."]}}